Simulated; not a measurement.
{"formula": "ZnUSbO6", "space_group": "P-31c", "property": "effective masses", "method": {"name": "r²SCAN+U without spin–orbit coupling or phonons, as the bare bands' conductivity masses, averaged over each edge's carriers at 300 K", "program": "The DFT code and BoltzTraP2 26.3.1"}, "notes": ["A carrier's mass is the harmonic mean over directions.", "The distance to the next band is the least at one k-point, among the states within 0.1 eV of the edge.", "The moments are held in their order, which a real crystal may have lost at 300 K. Another order, even of nearly the same energy, can halve or double a heavy mass.", "Values are capped at 50 mₑ. A heavier mass is only rough, and the interpolation's noise can make it far too light.", "These masses can depend strongly on the U, and with the same U two codes differed by a quarter in one of our tests. Real carriers in such a crystal may hop as small polarons, which are left out.", "In reality an actinide's 5f bands are much changed by spin–orbit coupling and by correlation, which are left out, so the figures for any edge that is made of them are only a rough guide.", "The remaining notes are on the crystal's structure and ground state.", "The ground state's moments on uranium are the spins alone, without the orbital moments that spin–orbit coupling brings. The real moments on uranium, and their order, may be quite different, or they may vanish.", "In our tests on UO₂, CeO₂ and CeF₃, the gap in r²SCAN+U was about 1 to 3 eV too narrow (against the measured gaps in Chen and Kaltsoyannis, J. Phys. Chem. C 126, 11426, 2022; Lukens et al., Chemical Science, 2023; and Itoh et al., Journal of Luminescence, 2009).", "With spin–orbit coupling a gap in r²SCAN+U is usually too narrow, so it needn't be nearer the real one than the gap without.", "r²SCAN+U can choose the wrong magnetic order, or give one to a crystal that really has none."], "caution": "Some of these results are doubtful; see the notes after them.", "values": {"electron_mass_mₑ": 2.2, "electron_masses_by_direction_mₑ": {"in the ab plane": 2.6, "along c": 1.8}, "electron_density_of_states_mass_mₑ": 2.2, "effective_density_of_conduction_states_at_300_K_per_cm3": 8.2e+19, "conduction_bottom_at": "Γ", "distance_to_the_next_conduction_band_of_its_spin_eV": 0.31, "hole_mass_mₑ": "over 50", "hole_masses_by_direction_mₑ": {"in the ab plane": "over 50", "along c": "over 50"}, "hole_density_of_states_mass_mₑ": 24, "effective_density_of_valence_states_at_300_K_per_cm3": 2.9e+21, "valence_top_at": "Γ", "distance_to_the_next_valence_band_of_its_spin_eV": 0.5}, "structure": {"cell": {"a": 5.191, "c": 9.507}, "sites": [["Zn", "2c", "1/3", "2/3", 0.25], ["U", "2b", 0, 0, 0], ["Sb", "2d", "2/3", "1/3", 0.25], ["O", "12i", 0.0168, 0.3495, 0.6331]], "relaxed_in": "r²SCAN+U (U = 1 eV on uranium)", "starting_structure": "a calculated one from the Alexandria database"}, "ground_state": {"method": "r²SCAN+U", "program": "dft", "energy_above_hull_meV_per_atom": 13, "magnetic_order": "antiferromagnetic"}, "notes_on_the_results": {"notes": ["Holes, whose edge lies at Γ: 79 mₑ in the ab plane and 4700 along c, with a harmonic mean of 120. Their density-of-states mass, with all bands and valleys, is 23.6 mₑ. At the edge's own wavevector, the next band of its spin lies 0.64 eV lower. Among the states within 0.1 eV of the edge, that vertical distance falls to about 0.50 eV."], "on_the_method": {"known_error": "We have no test on magnets or on bands as narrow as its holes', whose masses depend strongly on the functional and the U, and whose real carriers often hop as small polarons."}}, "run_times": {"this_property": ["r²SCAN+U single point with band energies, 4 runs (18 atoms, 196 k-points, spin-polarised): from 58 s (bands at 56 k-points) to 82 s (bands at 320 k-points) on 16 vCPUs (Intel Xeon), summing to 4.7 min.", "BoltzTraP2, band interpolation and Boltzmann transport (18 atoms, 8 bands, 114 irreducible k-points): 6 s on 4 vCPUs (AMD EPYC).", "Together these used 76 vCPU-minutes."]}}